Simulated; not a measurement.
{"fragment": "COOH", "formula": "CHO2", "face": "NiSi₂(111)", "about": "Part of a network of reactions for the thermal atomic layer deposition of NiSi2 on itself. The slab was cut from the crystal at rev-vdW-DF2's lattice (a = 5.437 Å), and is 10.9 Å thick, with its lowest 50% of atoms held and Si outermost. In rev-vdW-DF2 it had the lowest surface energy of 18 endings of 9 low-index faces that aren't polar, each in its smallest cell, at chemical potentials midway between those of the film's equilibria with its two neighbouring solids. In rev-vdW-DF2's tests of this slab with Cl, CO and an adatom, a finer k-mesh than the energies' moved an energy of adsorption by up to 0.02 eV (2.5%), a wider cell (where the site was the same) by 0.009 eV (1.1%), and more held layers by 0.01 eV (1.2%), where the percentages are of those energies' mean size.", "method": "Plane-wave PAW DFT. rev-vdW-DF2 made the structures and vibrations, from starts that learned potentials proposed, and r²SCAN+rVV10, optB88-vdW and RPBE are single points on those structures. optB88-vdW is close kin to rev-vdW-DF2, so their agreement shows little, and RPBE has no dispersion, so it binds large fragments too weakly. A star marks what is adsorbed. Each fragment is alone in its cell on a clean face, where a film that grows is crowded and rough. Energies are electronic, with no zero-point energy unless they say so. The slab is Ni36Si72, with its lowest 54 atoms held, in a cell of 1.15 nm² by 27.5 Å, with a dipole correction. Its k-mesh is 2×2 shifted for structures and 3×3 shifted for energies, which are extrapolated from a Gaussian smearing of 0.2 eV. Each energy had a search for lower electronic states. rev-vdW-DF2's also tested for a magnet, and the other methods have spin only where it found one. Free molecules and solids were relaxed in rev-vdW-DF2 too, in cells and meshes of their own, and each method has one cutoff for them and the slab. Atoms count as bonded within 1.22 times the sum of their covalent radii plus 0.1 Å, and hollows of different stacking aren't told apart. Wavenumbers are with the slab held still, so by the reduced mass the stretch of a bond to one of its atoms is too low, by up to about half where that atom is much the lighter.", "search": "The learned potential PET-MAD relaxed 112 starts, which were made by docking it at random sites. It then tried 64 changes to the lowest. Another learned potential relaxed 144 more starts. DFT relaxed 5 of the proposed structures.", "known_errors": ["Against 9 binding energies of H, O and small molecules on Ru, Rh and Ir, derived from measurements, the mean absolute error was 0.33 eV (29% of the mean size) in rev-vdW-DF2, 0.49 (43%) in r²SCAN+rVV10, 0.33 (29%) in optB88-vdW and 0.29 (25%) in RPBE. In rev-vdW-DF2, all of them were too strong. RPBE's error is mostly that of NH₃ and two alkanes, which it binds too weakly or not at all. In rev-vdW-DF2, 7 differences between them of over 0.2 eV (0.61 on average) were 25% off, and 100% had the right sign. So rev-vdW-DF2 missed our pass mark (0.2 eV and 25%, with differences under 50% off and 85% right in sign). Trends between faces are barely tested. No measured case had a halogen, a precursor or a large ligand, or was on Mo or a compound.", "A random 75 early fragments were searched again, about three times as hard and from another seed. In rev-vdW-DF2 that found a state over 0.1 eV lower (3% of a mean formation energy) in 6 of them, by at most 0.8 eV. The larger ones among them had had about 50 to 65 starts on PET-MAD, where later ones have 112."], "first_starts_that_became_something_else_on_PET-MAD": {"CO* + OH*": 13}, "formation_energy_eV": {"reaction": "2 H2O(g) + CH4(g) → COOH* + 3.5 H2(g)", "rev-vdW-DF2": 1.7, "r²SCAN+rVV10": 1.9, "optB88-vdW": 1.57, "RPBE": 2.27, "range": "0.70 eV, 38% of their mean size (0.33 eV without RPBE)", "signs": "agree"}, "in_rev-vdW-DF2": {"bonded": "C to 1 Si", "bonds_to_the_slab_Å": {"C2–Si(s)": [1.95]}, "own_bonds_Å": {"O1–C2": 1.21, "C2–O3": 1.36, "O3–H4": 0.98}, "bader_charge_e": -0.69, "bader_charges_e": {"O1": -1.13, "C2": 0.95, "O3": -1.07, "H4": 0.56}, "work_function_eV": {"clean": 4.74, "with_it": 4.64}, "largest_move_of_a_slab_atom_Å": 0.05, "poses_and_their_eV_above_it_on_the_structures_mesh": [["C to 1 Si", 0.0], ["C to 1 Si", 0.02]], "structure_Å": "O1 0.00 0.00 2.51; C2 0.64 0.86 1.93; O3 1.19 1.93 2.57; H4 0.94 1.85 3.52; Si(s) 0.92 0.88 0.00"}, "run_times": ["a search for a fragment's poses with the learned potential PET-MAD (112 atoms): 933 s on 16 vCPUs (AMD EPYC).", "relaxations with a learned potential, and not DFT (112 atoms): 28 s on one shared H100.", "rev-vdW-DF2 relaxation of a slab, 6 runs (108 to 112 atoms): 33 to 278 s each on 16 vCPUs (AMD EPYC).", "rev-vdW-DF2 single point on a slab, with a search for lower electronic states, 3 runs (108 to 112 atoms): 26 to 305 s each on 16 vCPUs (AMD EPYC).", "r²SCAN+rVV10 single point on a slab, with a search for lower electronic states, 2 runs (108 to 112 atoms): 128 to 225 s each on 16 vCPUs (AMD EPYC).", "optB88-vdW single point on a slab, with a search for lower electronic states, 2 runs (108 to 112 atoms): 47 to 67 s each on 16 vCPUs (AMD EPYC).", "RPBE single point on a slab, with a search for lower electronic states, 2 runs (108 to 112 atoms): 45 to 79 s each on 16 vCPUs (AMD EPYC).", "rev-vdW-DF2 force constants of an adsorbate by finite differences in the DFT code (112 atoms): 449 s on 16 vCPUs (AMD EPYC)."]}